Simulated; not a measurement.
{"formula": "InAlF4", "space_group": "C2/m", "property": "electric field gradients and quadrupole couplings", "method": {"name": "r²SCAN+rVV10", "program": "dft", "known_error": "In our tests on 74 crystals, 83 quadrupole couplings of various elements lay typically 10% from the measured ones, and within 25% four times in five, though small ones can be far off."}, "notes": ["The gradients are for atoms at rest. Vzz is the tensor's principal value of largest size. A coupling is the size of eQVzz/h, for the isotope's tabulated quadrupole moment Q (Stone, IAEA, INDC(NDS)-0833, 2021). A site's number counts its element's sites in the structure's order.", "Spin–orbit coupling is left out, which can move the gradients at and beside In. In our tests it moved some heavy elements' by next to nothing, and Bi's in Bi₂Se₃ by over half.", "The remaining notes are on the crystal's structure and ground state.", "The gap of a halide in r²SCAN+rVV10 is typically 25 to 35% too narrow, by our tests."], "caution": "Some of these results are doubtful; see the notes after them.", "structure": {"cell": {"a": 12.509, "b": 5.609, "c": 5.154, "beta": 97.31}, "sites": [["In", "4i", 0.2346, 0, 0.6956], ["Al", "4g", 0, 0.2503, 0], ["F", "4i", 0.0127, 0, 0.2327], ["F", "4i", 0.4836, 0, 0.7671], ["F", "8j", 0.1413, 0.2505, 0.9923]], "relaxed_in": "r²SCAN+rVV10", "starting_structure": "a calculated one from the Alexandria database"}, "values": {"sites": {"In": {"Vzz_1e21_V_per_m2": 5.88, "asymmetry": 0.88, "isotope": "115In", "quadrupole_coupling_size_MHz": 110, "highest_NQR_line_MHz": 17.1}, "Al": {"Vzz_1e21_V_per_m2": -1.82, "asymmetry": 0.97, "isotope": "27Al", "quadrupole_coupling_size_MHz": 6.44, "highest_NQR_line_MHz": 1.71}, "F1": {"Vzz_1e21_V_per_m2": 7.07, "asymmetry": 1.0}, "F2": {"Vzz_1e21_V_per_m2": -7.13, "asymmetry": 0.98}, "F3": {"Vzz_1e21_V_per_m2": 6.36, "asymmetry": 0.9}}}, "ground_state": {"method": "r²SCAN+rVV10", "program": "dft", "energy_above_hull_meV_per_atom": 76, "magnetic_order": "none"}, "notes_on_the_results": {"notes": ["By Löwdin's projections, Al's p orbital along the axis of Vzz holds 0.38 electrons, and the two across it 0.35 each on average. These counts move charge from anions to cations, so they compare only between sites with like neighbours, and to about 0.03 electron. In our tests an imbalance of under 0.2 electron followed the gradient poorly.", "Where the asymmetry is near 1, Vzz's sign and axis say little.", "The remaining notes are on the crystal's structure and ground state.", "The crystal's relaxation began in space group P-1 with 12 atoms in the primitive cell, and ended within 0.03 Å of the higher symmetry of space group C2/m.", "Another structure of this formula, one built by analogy with a form of TlAlF₄, in space group C2/c, lies 53 meV per atom below the crystal."]}, "run_times": {"this_property": ["r²SCAN+rVV10 single point with electric field gradients (12 atoms, 240 k-points): 8 s on 16 vCPUs (AMD EPYC).", "r²SCAN+rVV10 single point (12 atoms, 240 k-points): 13 s on 16 vCPUs (AMD EPYC).", "Together these used 5.6 vCPU-minutes."]}}